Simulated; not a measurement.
{"formula": "CoRhIr6", "space_group": "P4/mmm", "property": "relaxed structure and formation energy", "method": {"name": "r²SCAN", "program": "our DFT code", "known_error": "On magnetic metals in our tests, it missed measured formation enthalpies by 0.08 eV per atom and volumes by 2% on average. Its competing phases and elements may have used any of our builds. Put on one zero, their energies agreed within 0.13 meV per atom in nine of ten, but about one magnetic run in fifty ended in another state."}, "notes": ["A learned potential took the relaxation's first steps, and DFT finished it. No distortion of lower symmetry was looked for, except any that an order of spins or orbitals brings, so the crystal may be unstable against one.", "The values with spin–orbit coupling rest on a further run, with no atom moved and the spins started along c. All the others leave it out. In our tests on six compounds, our DFT code and VASP differed by 0.01 eV per atom on average in the coupling's effect on the formation energy.", "The hull is built from a list of measured and predicted phases of these elements, in the same method. Most of those were relaxed by a learned potential and then loosely by DFT, which in a few left the potential's cell as it was.", "In our tests the cohesive energies of 22 transition metals missed by 0.4 eV per atom on average, and a compound carries its elements' errors in proportion.", "The states at the Fermi level are averaged over about 0.1 eV.", "A label such as Ir1 counts that element's sites, in the structure's order.", "The formation energy is relative to ferromagnetic fcc Co (lower in r²SCAN than its usual form), fcc Rh and fcc Ir.", "Our list of phases has no other structure of this formula, so none was compared.", "r²SCAN puts the magnetic metals Cr, Fe and Co too low in energy beside many of their compounds, so one that has been made can seem unstable, most of all where that element is among its competing phases. In our tests, the formation energies of CoSb, Co₂P, Zr₂Co, HfCo₂, FeGe, FeSi and Cr₃Si lay about 0.1 to 0.2 eV per atom above measured ones, but those of Pt's alloys with Cr or Fe (CrPt₃, FePt, FePt₃ and Fe₃Pt) lay about as far below.", "r²SCAN can give a metal moments that are too large, or that the real one lacks, and can choose the wrong order."], "values": {"formation_energy_eV_per_atom": 0.014, "energy_above_hull_meV_per_atom": 27, "cohesive_energy_eV_per_atom": 6.6, "band_gap_eV": 0.0, "states_at_fermi_level_per_eV_per_atom": 0.78, "unenhanced_sommerfeld_coefficient_mJ_per_K2_per_mol_of_atoms": 1.84, "density_g_per_cm3": 19.77, "volume_Å3_per_atom": 13.81, "magnetic_order": "antiferromagnetic", "kind_of_order_is_decided_in_this_method": true, "net_moment_μB_per_formula_unit": 0.0, "formation_energy_with_spin_orbit_eV_per_atom": 0.002, "band_gap_with_spin_orbit_eV": 0.0, "states_at_fermi_level_with_spin_orbit_per_eV_per_atom": 0.83, "dimensions_of_bonding": 3, "is_polar": false, "nearest_neighbours_Å": {"Co–Ir": 2.68, "Ir–Ir": 2.68, "Rh–Ir": 2.7}, "neighbours": {"Co": "12 Ir (8 at 2.68 and 4 at 2.70 Å) [cuboctahedron]", "Rh": "12 Ir at 2.70 Å [cuboctahedron]", "Ir1": "8 Ir at 2.68 Å and 4 Co at 2.70 Å [cuboctahedron]", "Ir2": "4 Rh at 2.70 Å and 8 Ir at 2.70 Å [cuboctahedron]", "Ir3": "2 Co at 2.68 Å, 8 Ir (2 at 2.68 and 6 at 2.70 Å) and 2 Rh at 2.70 Å [cuboctahedron]"}, "shortest_distances_of_other_pairs_Å": {"Co–Rh": 3.8, "Co–Co": 3.81, "Rh–Rh": 3.81}, "lowest_mixture_of_other_formulas": [{"formula": "RhIr8", "space_group": "I4/mmm", "share_of_atoms": 0.75, "formation_energy_eV_per_atom": -0.012, "structure_is_from": "Alexandria"}, {"formula": "RhIr2", "space_group": "Immm", "share_of_atoms": 0.125, "formation_energy_eV_per_atom": -0.027, "structure_is_from": "Alexandria"}, {"formula": "Co", "share_of_atoms": 0.125}], "energy_above_that_mixture_meV_per_atom": 27}, "structure": {"cell": {"a": 3.812, "c": 7.602}, "sites": [["Co", "1a", 0, 0, 0], ["Rh", "1b", 0, 0, 0.5], ["Ir", "1c", 0.5, 0.5, 0], ["Ir", "1d", 0.5, 0.5, 0.5], ["Ir", "4i", 0, 0.5, 0.2476]], "relaxed_in": "r²SCAN", "before_relaxation": {"source": "a calculated one from the Alexandria database", "space_group": "P4/mmm", "cell": {"a": 3.83, "c": 7.654}, "sites": [["Co", "1a", 0, 0, 0], ["Rh", "1b", 0, 0, 0.5], ["Ir", "1c", 0.5, 0.5, 0], ["Ir", "1d", 0.5, 0.5, 0.5], ["Ir", "4i", 0, 0.5, 0.2459]]}}, "run_times": {"relaxation_and_ground_state": ["The learned potential PET-OMat, first guess at the structure, which DFT may not use (8 atoms): 7 s on 4 vCPUs (Intel Xeon).", "Our DFT code, r²SCAN single point, 9 runs: from 7 s (8 atoms, 72 k-points, spin-polarised) to 30 s (16 atoms, 200 k-points, spin-polarised, light settings) on 4 vCPUs (AMD EPYC), summing to 2.6 min.", "Our DFT code, r²SCAN single point, 3 runs (16 atoms, spin-polarised): from 9 s (192 k-points, light settings) to 29 s (400 k-points) on 16 vCPUs (AMD EPYC), summing to 52 s.", "Our DFT code, r²SCAN relaxation, 4 runs (spin-polarised, 4 steps): from 9 s (8 atoms, 384 k-points) to 43 s (16 atoms, 400 k-points) on 16 vCPUs (AMD EPYC), summing to 99 s.", "Our DFT code, r²SCAN single point with band energies (16 atoms, 400 k-points, bands at 166 k-points, spin-polarised): 61 s on 16 vCPUs (AMD EPYC).", "Our DFT code, r²SCAN single point with density of states (16 atoms, 108 k-points, 864-point k-mesh for the density of states, spin-polarised): 37 s on 16 vCPUs (AMD EPYC).", "Our DFT code, r²SCAN+SOC single point with density of states (16 atoms, 108 k-points, 864-point k-mesh for the density of states): 1.8 min on 16 vCPUs (AMD EPYC).", "Together these used 1.8 vCPU-hours."]}}